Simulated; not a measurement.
{"material": "ZnTe/InAs on InAs(110)", "family": "junctions between semiconductors of different families", "design": {"substrate": "InAs", "face": "110", "first": "ZnTe", "second": "InAs"}, "junction": "ZnTe/InAs on InAs(110)", "substrate": "InAs", "face": "110", "method": "VASP. Each layer is strained to the substrate's lattice and relaxed in r²SCAN+rVV10. Its band edges are HSE06's, plus the shift that spin–orbit coupling gives the valence edge in r²SCAN. A superlattice of the two, relaxed in r²SCAN, lines them up. An alloy's conduction edge is the centre of its lowest unfolded valley.", "check_against_measurements": {"summary": "Against 14 measured junctions between families, the barrier for holes missed by 0.38 eV on average and by up to 0.75. Ten have germanium or its tin alloy as one side, six of them from one laboratory, and all ten steps came out too large in size. Only two join a III–V to a II–VI, and both came out about 0.2 eV too small. The other two, with silicon and copper chloride, came out 0.6 eV too small, and silicon-rich layers were left out of these rules after that was seen. Ten were measured on (001), where the offset depends on the interface's make-up, and all were calculated on (110). Barriers for electrons missed by 0.34 on average, their changes were no better than predicting none, and the gaps weren't scored.", "properties": {"barrier for holes": {"bar": "missed, with values 0.38 eV off on average against a bar of 0.34, though its error in a change is 0.17 where predicting no change has 0.49", "least_change_taken_as_resolved": "0.65 eV"}}, "failed": {"barrier for electrons": "an error in a change of 0.34 eV, against a bar of 0.17 and 0.33 for predicting no change"}}, "limits": "The atoms are at rest and the interfaces abrupt. Each layer is taken as coherent and uniform, whether or not it could be grown so. This method's gaps are mostly too small, by up to about 0.3 eV in cubic III–V compounds, 0.5 in cubic II–VI ones and 0.9 in ZnO, so it can close a narrow gap that is really open. Real interfaces between families mix and dope each other, which is left out.", "definition": "A barrier is the step in energy that a carrier meets in passing from the first layer into the second, as the mean of the superlattice's two interfaces. For electrons it is the second layer's conduction edge less the first's, and for holes the first layer's valence edge less the second's.", "barriers_eV": {"HSE06": {"electrons": -1.567, "holes": -0.292}, "HSE06 with spin–orbit coupling": {"electrons": -1.567, "holes": -0.123}}, "alignment_as_calculated": "of type I, with both carriers in the second layer, though its smaller barrier is near enough to zero for the method's error to change the type", "first_layer": {"material": "ZnTe", "cell": "four atoms", "unstrained_a_by_Vegards_law_A": 6.087, "mean_strain_in_plane_percent": -0.02, "strain_along_growth_axis_percent": 0.01, "mean_tensile_stress_in_plane_GPa": 0.0, "mean_bond_lengths_A": {"Zn–Te": 2.636}, "band_gap_eV": {"HSE06": 2.266, "HSE06 with spin–orbit coupling": 1.99}, "HSE06_valleys_above_conduction_edge_eV": {"Γ": [-0.0], "L": [0.41, 0.41, 0.41, 0.41], "Δ": [0.7, 0.7, 0.7], "X": [0.78, 0.78, 0.78]}, "r2SCAN_splitting_of_top_two_valence_bands_eV": 0.001, "structure_before_relaxing": {"cell_A": [[4.303, 0.0, 0.0], [0.0, 6.086, 0.0], [0.0, 0.0, 4.305]], "symbols": ["Zn", "Te", "Zn", "Te"], "positions_A": [[0.0, 0.0, 1.076], [0.0, 1.522, 3.228], [2.152, 3.043, 3.228], [2.152, 4.564, 1.076]]}, "structure_after_relaxing": {"cell_A": [[4.303, 0.0, 0.0], [0.0, 6.086, 0.0], [0.0, 0.0, 4.305]], "symbols": ["Zn", "Te", "Zn", "Te"], "positions_A": [[0.0, 0.0, 1.076], [0.0, 1.522, 3.228], [2.152, 3.043, 3.228], [2.152, 4.564, 1.076]]}}, "second_layer": {"material": "InAs", "cell": "four atoms", "unstrained_a_by_Vegards_law_A": 6.086, "mean_strain_in_plane_percent": 0.0, "strain_along_growth_axis_percent": -0.0, "mean_tensile_stress_in_plane_GPa": -0.0, "mean_bond_lengths_A": {"In–As": 2.635}, "band_gap_eV": {"HSE06": 0.407, "HSE06 with spin–orbit coupling": 0.3}, "HSE06_valleys_above_conduction_edge_eV": {"Γ": [-0.0], "L": [1.19, 1.19, 1.19, 1.19], "X": [1.74, 1.74, 1.74], "Δ": [1.8, 1.8, 1.8]}, "r2SCAN_splitting_of_top_two_valence_bands_eV": 0.0, "structure_before_relaxing": {"cell_A": [[4.303, 0.0, 0.0], [0.0, 6.086, 0.0], [0.0, 0.0, 4.303]], "symbols": ["In", "As", "In", "As"], "positions_A": [[0.0, 0.0, 1.076], [0.0, 1.522, 3.228], [2.152, 3.043, 3.228], [2.152, 4.564, 1.076]]}, "structure_after_relaxing": {"cell_A": [[4.303, 0.0, 0.0], [0.0, 6.086, 0.0], [0.0, 0.0, 4.303]], "symbols": ["In", "As", "In", "As"], "positions_A": [[0.0, 0.0, 1.076], [0.0, 1.522, 3.228], [2.152, 3.043, 3.228], [2.152, 4.564, 1.076]]}}, "superlattice_before_relaxing": {"cell_A": [[4.303, 0.0, 0.0], [0.0, 6.086, 0.0], [0.0, 0.0, 34.432]], "symbols": ["Zn", "Te", "Zn", "Te", "Zn", "Te", "Zn", "Te", "Zn", "Te", "Zn", "Te", "Zn", "Te", "Zn", "Te", "In", "As", "In", "As", "In", "As", "In", "As", "In", "As", "In", "As", "In", "As", "In", "As"], "positions_A": [[4.303, 0.0, 1.076], [4.303, 1.522, 3.228], [2.152, 3.043, 3.228], [2.152, 4.564, 1.076], [4.303, 0.0, 5.381], [4.303, 1.522, 7.533], [2.152, 3.043, 7.533], [2.152, 4.564, 5.381], [4.303, 0.0, 9.685], [4.303, 1.522, 11.838], [2.152, 3.043, 11.838], [2.152, 4.564, 9.685], [4.303, 0.0, 13.99], [4.303, 1.522, 16.142], [2.152, 3.043, 16.142], [2.152, 4.564, 13.99], [4.303, 0.0, 18.294], [4.303, 1.522, 20.446], [2.152, 3.043, 20.446], [2.152, 4.564, 18.294], [4.303, 0.0, 22.598], [4.303, 1.522, 24.749], [2.152, 3.043, 24.749], [2.152, 4.564, 22.598], [4.303, 0.0, 26.901], [4.303, 1.522, 29.053], [2.152, 3.043, 29.053], [2.152, 4.564, 26.901], [4.303, 0.0, 31.205], [4.303, 1.522, 33.356], [2.152, 3.043, 33.356], [2.152, 4.564, 31.205]]}, "superlattice_after_relaxing": {"cell_A": [[4.303, 0.0, 0.0], [0.0, 6.086, 0.0], [0.0, 0.0, 34.432]], "symbols": ["Zn", "Te", "Zn", "Te", "Zn", "Te", "Zn", "Te", "Zn", "Te", "Zn", "Te", "Zn", "Te", "Zn", "Te", "In", "As", "In", "As", "In", "As", "In", "As", "In", "As", "In", "As", "In", "As", "In", "As"], "positions_A": [[4.303, 0.1, 0.997], [4.303, 1.557, 3.215], [2.152, 3.075, 3.251], [2.152, 4.635, 1.12], [4.303, 0.041, 5.37], [4.303, 1.562, 7.526], [2.152, 3.081, 7.544], [2.152, 4.606, 5.391], [4.303, 0.038, 9.674], [4.304, 1.563, 11.826], [2.152, 3.084, 11.847], [2.152, 4.605, 9.691], [4.304, 0.032, 13.967], [4.304, 1.592, 16.098], [2.152, 3.143, 16.22], [2.152, 4.6, 14.002], [4.304, -0.108, 18.394], [4.303, 1.492, 20.469], [2.152, 3.016, 20.411], [2.152, 4.491, 18.232], [4.303, -0.04, 22.614], [4.303, 1.482, 24.762], [2.152, 3.004, 24.737], [2.152, 4.521, 22.582], [4.303, -0.039, 26.915], [4.303, 1.479, 29.07], [2.152, 3.003, 29.038], [2.152, 4.525, 26.89], [4.303, -0.027, 31.24], [4.303, 1.448, 33.418], [2.152, 2.936, 33.257], [2.152, 4.536, 31.182]]}, "run_times": ["r²SCAN+rVV10 relaxation of a strained layer in VASP, 2 runs (4 atoms): 54 to 70 s each on 16 vCPUs (AMD EPYC).", "r²SCAN and HSE06 levels of a strained layer in VASP, 2 runs (4 atoms): 94 to 178 s each on 16 vCPUs (AMD EPYC).", "r²SCAN levels of a strained layer, without and with spin–orbit coupling, in VASP, 2 runs (4 atoms): 46 to 76 s each on 16 vCPUs (AMD EPYC, Intel Xeon).", "r²SCAN relaxation of the superlattice in VASP (32 atoms): 1,737 s on 16 vCPUs (AMD EPYC)."]}